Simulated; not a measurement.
{"series": "H2O* + F* → HF* + OH* on Ru(0001)", "what_changes": "the layer that covers the face", "about": "These values are gathered from the members' own records, and the series may have further members that aren't given here. A pair of members is compared in the methods that have both. The methods disagree on it if two put it in opposite orders, each by more than any stated margin, and it's otherwise too close to tell if one is within that margin. Signs are counted likewise. A percentage is null where the mean size is within the margin. Agreement between methods doesn't show that they're right.", "quantities": [{"quantity": "the top above the reactants, in eV", "methods_and_checks": ["Plane-wave PAW DFT. rev-vdW-DF2 made the structures and vibrations, from starts that learned potentials proposed, and r²SCAN+rVV10, optB88-vdW and RPBE are single points on those structures. optB88-vdW is close kin to rev-vdW-DF2, so their agreement shows little. RPBE has no dispersion, so it binds large fragments too weakly, to the slab and to each other. A star marks what is adsorbed. Energies are electronic, with no zero-point energy unless they say so. PET-MAD ran with D3 dispersion. A covered cell keeps its whole layer, and no barrier to getting through that is counted. Against 15 barriers of small molecules on Ru, Rh, Ir and NiAl, derived from measurements (three are those of functionals that match molecular beams, one of them RPBE), the mean absolute error was 0.41 eV (46% of the mean size) in rev-vdW-DF2, 0.50 (55%) in r²SCAN+rVV10, 0.35 (39%) in optB88-vdW and 0.16 (18%) in RPBE. On average rev-vdW-DF2 put the 7 from the gas 0.56 eV (77%) too low, the 5 splittings on the surface 0.29 eV (31%) too low and the 3 recombinations 0.28 eV (22%) too high. In rev-vdW-DF2, 29 differences between them of over 0.2 eV (0.87 on average) were 58% off, and 86% had the right sign. So rev-vdW-DF2 missed our pass mark (0.2 eV and 25%, with differences under 50% off and 85% right in sign). RPBE met it. Trends between faces are barely tested. No measured case had a halogen, a precursor or a large ligand, or was on Mo or a silicide. That check is of clean faces. Among spectators only two values were checked, water's binding among O on Ru and CO's barrier to burning among O on Rh (with 0.44 of a layer, against the measured 0.5), and the mean absolute error was 0.18 eV (20% of the mean size) in rev-vdW-DF2, 0.33 (37%) in r²SCAN+rVV10, 0.18 (21%) in optB88-vdW and 0.27 (30%) in RPBE. These are too few for a pass."], "members": [{"member": "none", "rev-vdW-DF2": 0.28, "r²SCAN+rVV10": 0.32, "optB88-vdW": 0.3, "RPBE": 0.32}, {"member": "F*, 12 in the cell, or 11.8 a nm²", "note": "Its own record lists doubts.", "rev-vdW-DF2": 1.01, "r²SCAN+rVV10": 0.84, "optB88-vdW": 1.03, "RPBE": 1.17}], "agreement": {"margin": 0.05, "all methods but RPBE": {"on_each_member's_sign": {"agree": 2, "disagree": 0}, "on_each_pair's_order": {"agree": 1, "disagree": 0}}, "all methods": {"on_each_member's_sign": {"agree": 2, "disagree": 0}, "on_each_pair's_order": {"agree": 1, "disagree": 0}}, "r²SCAN+rVV10 against rev-vdW-DF2": {"on_each_member's_sign": {"agree": 2, "disagree": 0}, "on_each_pair's_order": {"agree": 1, "disagree": 0}, "mean_difference": -0.065, "mean_absolute_difference_as_percent_of_the_mean_size": 16.3, "mean_absolute_difference_in_changes_between_members_as_percent_of_their_mean_size": 28.8}, "optB88-vdW against rev-vdW-DF2": {"on_each_member's_sign": {"agree": 2, "disagree": 0}, "on_each_pair's_order": {"agree": 1, "disagree": 0}, "mean_difference": 0.02, "mean_absolute_difference_as_percent_of_the_mean_size": 3.1, "mean_absolute_difference_in_changes_between_members_as_percent_of_their_mean_size": 0.0}, "RPBE against rev-vdW-DF2": {"on_each_member's_sign": {"agree": 2, "disagree": 0}, "on_each_pair's_order": {"agree": 1, "disagree": 0}, "mean_difference": 0.1, "mean_absolute_difference_as_percent_of_the_mean_size": 15.5, "mean_absolute_difference_in_changes_between_members_as_percent_of_their_mean_size": 16.4}}}]}